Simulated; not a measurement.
{"formula": "YMgPd", "space_group": "P-62m", "property": "electric field gradients and quadrupole couplings", "method": {"name": "r²SCAN", "program": "dft", "known_error": "In our tests on 74 crystals, 83 quadrupole couplings of various elements lay typically 10% from the measured ones, and within 25% four times in five, though small ones can be far off."}, "notes": ["The gradients are for atoms at rest. Vzz is the tensor's principal value of largest size. A coupling is the size of eQVzz/h, for the isotope's tabulated quadrupole moment Q (Stone, IAEA, INDC(NDS)-0833, 2021). A site's number counts its element's sites in the structure's order."], "caution": "Some of these results are doubtful; see the notes after them.", "values": {"sites": {"Y": {"Vzz_1e21_V_per_m2": 1.72, "asymmetry": 0.09}, "Mg": {"Vzz_1e21_V_per_m2": 0.48, "asymmetry": 0.36, "Vzz_axis": "at right angles to c", "isotope": "25Mg", "quadrupole_coupling_size_MHz": 2.29, "highest_NQR_line_MHz": 0.67}, "Pd1": {"Vzz_1e21_V_per_m2": null}, "Pd2": {"Vzz_1e21_V_per_m2": null}}}, "structure": {"cell": {"a": 7.452, "c": 4.053}, "sites": [["Y", "3f", 0.4122, 0, 0], ["Mg", "3g", 0.7564, 0, 0.5], ["Pd", "1a", 0, 0, 0], ["Pd", "2d", "1/3", "2/3", 0.5]], "relaxed_in": "r²SCAN", "starting_structure": "a calculated one from the Materials Project"}, "ground_state": {"method": "r²SCAN", "program": "dft", "energy_above_hull_meV_per_atom": 0, "magnetic_order": "none"}, "notes_on_the_results": {"notes": ["In 10²¹ V/m², Vzz comes out as +3.22 (asymmetry 0.00) at Pd1 and +6.71 (asymmetry 0.00) at Pd2. That isn't given as a value, since it's what is left of large parts that cancel, on which our codes have disagreed.", "At Y, a coarser mesh of k-points may change the gradient by up to a quarter, or by 0.04 × 10²¹ V/m² where it is small."]}, "run_times": {"this_property": ["r²SCAN single point with electric field gradients (9 atoms, 2,420 k-points): 9 s on 16 vCPUs (AMD EPYC).", "r²SCAN single point with electric field gradients (9 atoms, 1,296 k-points): 33 s on 4 vCPUs (AMD EPYC).", "Together these used 4.6 vCPU-minutes."]}}